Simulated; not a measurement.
{"formula": "Gd2Sn2O7", "space_group": "Fd-3m", "property": "barrier to an ion's migration", "of": {"ion": "O", "charge": -2, "mechanism": "vacancy", "path": "the easiest"}, "method": {"name": "r²SCAN in a supercell, on paths from nudged elastic bands in the learned potential PET-OMat", "program": "The DFT code, with UPET 0.3.1 and ASE 3.30 for the paths", "known_error": "For doubly charged ions in magnets we have compared only two barriers with measurements, and r²SCAN+U was within the measured range for Co in CoO, and 0.4 eV above it for Ni in NiO, where half of that came from a saddle that ended in a higher electronic state."}, "notes": ["The barrier is the least energy, above the lowest form of one isolated vacancy, at which the hops that were found join into an endless path. The energy to make the vacancy, its binding to other defects, and zero-point motion are left out.", "The supercell has 88 atoms and repeats every 10.5 Å, with the crystal's lattice held. The vacancy is made by removing O²⁻, against a uniform background charge, so no polaron goes with it.", "The potential's own values come from structures that the learned potential PET-OMat relaxed and DFT didn't. The potential was trained on PBE, and has no notion of charge.", "Within one search, any second potential only recalculates the energies, with no atom moved, and its figures aren't given here.", "An element's sites are numbered in the order in which the structure lists them.", "Fixed settings of the search for hops, unless a run says otherwise: BFGS relaxes the defect's forms to 0.015 eV/Å or for 150 steps, whichever comes first. A band starts with 5 to 9 images between its ends, and has springs of 1 eV/Å² and the improved tangent. FIRE moves it to 0.3 eV/Å or for 25 steps, and then, with its top image climbing and looser limits for the others, to 0.04 eV/Å or for 80 steps. A band that passes a resting place is split there. A top image that hasn't settled is then moved on its own, by BFGS. A hop is given up if its ends relax to other places, if over 0.12 eV/Å is left on its top image, or if an atom jumps over 2.2 Å between images. In a larger cell BFGS relaxes each form and saddle to 0.01 eV/Å or for 110 steps, with a saddle kept from moving along its band. Any band still running 120 minutes into the search is stopped, and so is any relaxation at 180 minutes.", "Fixed settings of DFT's correction of a hop: it takes up to 10 quasi-Newton steps, which start from the potential's force constants and move no atom over 0.2 Å. They end once the next is predicted to change the energy by under 0.02 eV, or 0.06 after the last that is allowed, and that change is added. A saddle whose first forces reach 0.15 eV/Å (rms) is also tested by a step off it, if any step is left.", "The values leave out spin–orbit coupling.", "The remaining notes are on the crystal's structure and ground state.", "The gap in r²SCAN is typically 20 to 30% too narrow, by our tests.", "r²SCAN can choose the wrong magnetic order, or give one to a crystal that really has none."], "caution": "Some of these results are doubtful; see the notes after them.", "structure": {"origin_choice": 2, "cell": {"a": 10.478}, "sites": [["Gd", "16c", 0, 0, 0], ["Sn", "16d", 0.5, 0.5, 0.5], ["O", "8a", 0.125, 0.125, 0.125], ["O", "48f", 0.4144, 0.125, 0.125]], "relaxed_in": "r²SCAN", "starting_structure": "a calculated one from the Materials Project"}, "values": {"barrier_eV": 0.82, "path_crosses_the_crystal": "in all three directions", "hops_calculated_in_DFT": [{"between": "O2 and O2", "length_Å": 2.68, "saddle_above_the_lowest_form_eV": 0.82}], "neighbours_of_the_moving_ion": {"at_the_limiting_saddle": "1 Sn at 1.93 Å and 1 Gd at 2.17 Å", "nearest_other_atom_there": "O at 2.76 Å", "nearest_Sn_there_had_they_not_moved": "1.76 Å", "nearest_Sn_when_it_is_on_its_lattice_site": "2 at 2.06 Å"}, "by_the_learned_potential_alone": {"barrier_without_size_correction_eV": null, "energies_along_the_limiting_hop_without_size_correction_eV": [0.0, 0.49, 1.02, 1.35, 1.1, 0.55, 0.01], "limiting_hop_bows_by_Å": 0.1}}, "ground_state": {"method": "r²SCAN", "program": "dft", "energy_above_hull_meV_per_atom": 0, "magnetic_order": "antiferromagnetic"}, "notes_on_the_results": {"notes": ["As the potential relaxes it in this supercell, without DFT, the vacancy is lowest at O2. It is 1.68 eV higher at O1.", "The barrier isn't corrected for the strain between the defect and its periodic copies, which is often worth 0.1 eV. The potential's correction, from a cell of 176 atoms (14.8 Å), wasn't applied, since the potential is too far from r²SCAN here. By a sum over point charges, the charge's interaction with its copies makes the barrier too high by about 0.4 eV divided by the static permittivity, which wasn't calculated.", "The supercell's net moment is 0.0 μB with the vacancy at rest, and 0.0 at the saddle. Each was started from one pattern of spins, and other states of the spins or orbitals, which weren't searched, could shift the barrier.", "On the potential's vacancy and saddle, r²SCAN found forces of 0.65 eV/Å (rms). Relaxing them in r²SCAN moved atoms by up to 0.44 Å. That took 6 steps for the vacancy and 1 step for the saddle.", "The potential's own barrier has no value, since the top of a hop that may decide the barrier changes from 1.35 to 0.72 eV between supercells of 88 and 176 atoms. Taken as they stand, its energies give 1.35 eV in this supercell. PET-OMat takes no spins as input, and learned mostly from parallel ones.", "The search follows a limited number of forms and hops, and can miss a lower path. Of 4 candidate hops, 3 were followed to a saddle."]}, "run_times": {"this_property": ["The learned potential PET-OMat, relaxations and nudged elastic bands for a vacancy's hops (87 atoms, at least 3 paths, minima and saddles relaxed again with 175 atoms): 2.1 min on 16 vCPUs (Intel Xeon).", "The learned potential PET-OMat, finite-difference Hessian to precondition DFT's steps, 2 runs (87 atoms): 77 to 80 s each on 4 vCPUs (AMD EPYC).", "r²SCAN single point, 9 runs (87 atoms, 1 k-point, spin-polarised, charged cell): 20 to 32 s each on 16 vCPUs, summing to 3.7 min.", "Together these used 1.7 vCPU-hours."]}}